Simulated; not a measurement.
{"formula": "VMn2Rh3", "space_group": "Pmmm", "property": "Bader charges", "method": {"name": "r²SCAN, with Bader's analysis of the density", "program": "our DFT code", "known_error": "In our tests on over 100 crystals, our DFT code's and VASP's mean charges of an element differed by 0.01 e in the median, and by about 0.3 e at most, in perchlorates, where our DFT code's match a calculation with all the electrons."}, "notes": ["Sites are numbered by element in the order of the structure's list, and are given only where an element's atoms differ by 0.05 e or more.", "A Bader charge is not an oxidation state: in a salt it's usually smaller, and in an alloy it also counts how the atoms share the space.", "Our own script averages the atoms' charges, and gives any maximum of the density on a bond between two like atoms of a non-metal or metalloid to those atoms.", "Electrons between the atoms, as in an electride, count as an atom's unless the density has a maximum there.", "The remaining notes are on the crystal's structure and ground state.", "r²SCAN can give a metal moments that are too large, or that the real one lacks, and can choose the wrong order.", "r²SCAN's large moments on Mn made several metals' volumes over 5% too large in our tests."], "structure": {"cell": {"a": 2.802, "b": 3.467, "c": 8.465}, "sites": [["V", "1a", 0, 0, 0], ["Mn", "2q", 0, 0, 0.3378], ["Rh", "1h", 0.5, 0.5, 0.5], ["Rh", "2t", 0.5, 0.5, 0.1623]], "relaxed_in": "r²SCAN", "starting_structure": "a calculated one from the Alexandria database"}, "values": {"mean_charges_e": {"V": 1.19, "Mn": 0.74, "Rh": -0.89}, "charges_of_unlike_sites_e": {"Rh1": -0.81, "Rh2": -0.93}, "mean_basin_volumes_Å3": {"V": 9.6, "Mn": 10.6, "Rh": 17.2}}, "ground_state": {"method": "r²SCAN", "program": "our DFT code", "energy_above_hull_meV_per_atom": 22, "magnetic_order": "ferrimagnetic"}, "notes_on_the_results": {"notes": ["The remaining notes are on the crystal's structure and ground state.", "The crystal's relaxation began in space group P4/mmm with 6 atoms in the primitive cell, and didn't keep that symmetry."]}, "run_times": {"this_property": ["Our DFT code, r²SCAN single point with Bader charges (12 atoms, 560 k-points, spin-polarised): 57 s on 16 vCPUs (AMD EPYC)."]}}